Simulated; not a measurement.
{"formula": "ScAuGe", "space_group": "P-6m2", "property": "band gap", "method": {"name": "HSE06, without phonons or spin–orbit coupling, but for the values that name the coupling", "program": "dft", "known_error": "In our tests HSE06 closed several narrow gaps, of up to 0.3 eV, and an optical one of 0.75 eV. A zero can also be false where the real crystal has a lower symmetry."}, "caution": "The crystal's structure or ground state is in some doubt; see the notes after the results.", "values": {"band_gap_eV": 0.0, "band_gap_with_spin_orbit_eV": 0.0}, "structure": {"cell": {"a": 4.3, "c": 6.974}, "sites": [["Sc", "1a", 0, 0, 0], ["Sc", "1b", 0, 0, 0.5], ["Au", "2h", "1/3", "2/3", 0.2056], ["Ge", "2i", "2/3", "1/3", 0.2978]], "relaxed_in": "r²SCAN", "starting_structure": "a calculated one from the Alexandria database"}, "ground_state": {"method": "r²SCAN", "program": "dft", "energy_above_hull_meV_per_atom": 17, "band_gap_eV": 0.0, "band_gap_with_spin_orbit_eV": 0.0, "magnetic_order": "none"}, "notes_on_the_results": {"notes": ["The valence and conduction bands overlap, by at least 0.56 eV.", "When HSE06 is made self-consistent with spin–orbit coupling, any gap is still under 0.05 eV.", "The remaining notes are on the crystal's structure and ground state.", "The crystal lies 17 meV per atom above another structure of this formula, a measured one (COD 1510169) in space group P6_3mc.", "Spin–orbit coupling takes the ground state's density of states at the Fermi level from 0.13 to 0.16 per eV per atom."]}, "run_times": {"this_property": ["HSE06 single point with band energies (6 atoms, 196 k-points, bands at 7 k-points): 16 s on 16 vCPUs (AMD EPYC).", "HSE06+SOC single point with band energies (6 atoms, 196 k-points, bands at 3 k-points): 4.1 min on 16 vCPUs (AMD EPYC).", "Together these used 69 vCPU-minutes."]}}